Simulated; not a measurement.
{"formula": "RbNiF3", "space_group": "Pm-3m", "property": "magnetic ordering temperature, exchange couplings and magnons", "method": {"name": "r²SCAN+U (U = 2.4 eV on Ni) fit to collinear orders' energies, with a classical Monte Carlo", "program": "The DFT code and UppASD 6.0.2", "known_error": "On oxides and fluorides with a U it was mostly too low, and came within a quarter of the measured ordering temperature for 7 of 9 in our first test but only 1 of 11 in a second, where it gave 0.1 to 2 times the measured one, and it was far too high for a ferromagnetic iodide."}, "notes": ["The couplings are from the energies of collinear orders, with the relaxed crystal held. 14 runs were made, in cells of up to 20 atoms. The k-meshes have 32 to 72 points.", "The magnons are from linear spin-wave theory without anisotropy.", "The Curie–Weiss temperature is much rougher than an ordering temperature, and can have the wrong sign where couplings compete.", "A coupling's neighbours are the number of such pairs that an atom of its first site has, on average.", "With the same couplings, quantum spins S would have mean-field and Curie–Weiss temperatures (S + 1)/S times as large as these classical ones.", "With a U the couplings and magnons may still be too strong. Classical spins order too low, which can hide that in the temperature.", "The remaining notes are on the crystal's structure and ground state.", "In our tests on five chlorides and bromides, the gap in r²SCAN with a U was up to 1.5 eV too narrow. We have tested no fluoride, whose gap may be several eV too narrow.", "r²SCAN+U can choose the wrong magnetic order, or give one to a crystal that really has none."], "values": {"neel_temperature_K": 168, "mean_field_temperature_K": 236, "curie_weiss_temperature_K": -253, "model_keeps_the_order": true, "magnon_bandwidth_meV": 61, "fastest_magnon_speed_km_per_s": 22, "mean_spins_with_what_they_induce_μB": {"Ni": 2.0}, "chief_couplings": [{"pair": "Ni–Ni", "distance_Å": 4.08, "neighbours": 6, "spins": "opposed", "J_meV": -10.6}, {"pair": "Ni–Ni", "distance_Å": 5.77, "neighbours": 12, "spins": "parallel", "J_meV": -0.16}, {"pair": "Ni–Ni", "distance_Å": 8.16, "neighbours": 6, "spins": "parallel", "J_meV": -0.06}]}, "measured": ["Measured on RbNiF3 (6H, P63/mmc): Curie-Weiss temperature -300 K (Curie-Weiss susceptibility fit).", "Measured on RbNiF3 (P63/mmc): Curie-Weiss temperature -130 K."], "structure": {"cell": {"a": 4.078}, "sites": [["Rb", "1a", 0, 0, 0], ["Ni", "1b", 0.5, 0.5, 0.5], ["F", "3c", 0, 0.5, 0.5]], "relaxed_in": "r²SCAN+U (U = 2.4 eV on Ni)", "starting_structure": "a calculated one from the Materials Cloud three-dimensional crystals database, as copied in the data set Massive Atomic Diversity"}, "ground_state": {"method": "r²SCAN+U", "program": "dft", "energy_above_hull_meV_per_atom": 0, "magnetic_order": "antiferromagnetic"}, "notes_on_the_results": {"notes": ["They are fitted to E = −Σ J e·e over pairs of unit vectors, so a positive J favours parallel spins. There are 4 couplings, out to 8.2 Å, which take in those of longer bonds. Of the couplings, 1 is too small to tell from none, and taken as none. The fit misses the energies by 0.01 meV per spin, where those energies span 63 meV per spin.", "All of one atom's couplings add up to: Ni +61.1 meV. In such a sum each counts as positive where it favours this order. In the model, parallel spins lie 63 meV per spin above this order, with the structure held.", "In the model this order is stable against every small turn, so no spiral, canting or other order lies lower."]}, "run_times": {"this_property": ["r²SCAN+U single point, 14 runs (spin-polarised): from 6 s (10 atoms, 4×4×4 k-mesh) to 14 s (20 atoms, 32 k-points) on 4 vCPUs (AMD EPYC), summing to 2.3 min.", "UppASD, classical Heisenberg Monte Carlo temperature scan with the model's ground state and spin waves (2 spins and 24 couplings per cell, supercells of some thousands of spins): 30 s on 16 vCPUs (AMD EPYC).", "Together these used 17 vCPU-minutes."]}}